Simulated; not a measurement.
{"subject": "Segregation of Zn in place of Rh to the Σ3 (111)[1-10] symmetric tilt boundary of RhAl (CsCl type)", "series": ["Guests in place of Rh at the Σ3 (111)[1-10] symmetric tilt boundary of RhAl (CsCl type), in which the guest changes", "Zn in place of Rh at the grain boundaries of RhAl (CsCl type), in which the boundary changes"], "method": "Plane-wave PAW r²SCAN, at a cutoff of 450 eV, with no spin–orbit coupling, zero-point energy or entropy. The periodic cell has 112 sites and one guest for every 0.61 nm² of the boundary, 8.4 Å from its images. Its size is fixed, and its second boundary, whose atoms are held, is 12.4 Å away. The learned potential PET-MAD proposed forms at the boundary from 20 starts. r²SCAN relaxed 2 of those forms, mostly the likeliest to be lowest. The perfect crystal, in a cell of 128 sites, was searched likewise. Throughout, the perfect crystal included, the guest replaces one Rh atom. It may prefer another sort of site, which isn't compared here. A guest beside a vacancy wasn't tried, and a large one may lie lower there. Relaxations ran to 0.015 eV/Å, looser than the program's default, on 6 k-points with a Gaussian smearing of 0.25 eV. Each energy is a single point on 39 k-points, at a smearing of 0.15 eV, with a search for lower electronic states, extrapolated to no smearing. In those the program solves a few k-points and interpolates to the rest, which isn't its default, and the search's trials take a coarser mesh. The other cells' meshes are about as dense. The other methods are such single points on r²SCAN's lowest structures, scaled to their own volume of RhAl: PBEsol (360 eV, lengths × 0.9977) and RPBE (360 eV, lengths × 1.0142). Neighbours are an element's atoms up to 1.25 times as far as its nearest. A Bader charge is left out where the program warned that the basins are ill-defined. A segregation energy is a form's energy less that of the guest's lowest form in the perfect crystal, so a negative one means that the boundary binds it. Whether the guest would dissolve or precipitate isn't tested.", "known_errors": "In our tests on 6 cases in conducting compounds, twice the area moved the lowest segregation energy by 0.03 eV on average (3% of the mean size, and at most 0.05 eV), and the change in the work of separation by 0.02 eV on average (2% of the mean size, and at most 0.03 eV). Harder searches on other potentials found a form over 0.05 eV lower, in the bulk or at the boundary, in 1 of 20 random cases, and on the faces in 1 of 20. The wider cells were of NiAl, RuAl and TiN, the searches were in those, ZrN and TaN, and neither had a silicide or an antisite.", "lab_check": "Too few measurements could be compared to pass or fail our segregation energies in conducting compounds. Against the only one, a loosely measured free energy in NiAl, r²SCAN bound the guest too strongly, by 438% of the measured size.", "clean_boundary": {"method": "r²SCAN", "crystal": "CsCl type", "sigma": 3, "disorientation_deg": 60.0, "energy_J_m2": 1.667, "excess_volume_A": 0.4, "work_of_separation_J_m2": 3.26, "roomiest_hole_radius_A": 2.08, "roomiest_hole_radius_in_the_bulk_A": 1.67, "repeat_in_coincidence_cells": 1, "found_by": "A search of 989 trials on interatomic potentials, ranked by the learned PET-MAD, varied the grains' slide, the boundary's number of atoms and its repeat, at the crystal's composition. r²SCAN relaxed the lowest candidates, and this is the lowest of those that ended soundly, or the simplest that ties with it."}, "in_the_perfect_crystal": [{"form": "in place of Rh", "r²SCAN": {"site_without_the_guest": {"neighbours": "8 Al at a mean 2.58 Å and 6 Rh at a mean 2.98 Å", "Voronoi_volume_A3": 13.2}, "guest_to_neighbours_A": {"Al": [2.61, 2.61, 2.61, 2.61, 2.61, 2.61, 2.61, 2.61], "Rh": [2.96, 2.96, 2.96, 2.96, 2.96, 2.96]}, "guest_Voronoi_volume_A3": 13.5, "largest_move_of_the_host_A": 0.03, "guest_Bader_charge_e": -0.51}}], "at_the_boundary": [{"form": "in place of Rh, 0.6 Å from the plane (the tightest site)", "such_places_per_nm2": 13.02, "r²SCAN": {"site_without_the_guest": {"neighbours": "7 Al at a mean 2.54 Å and 6 Rh at a mean 3.05 Å", "Voronoi_volume_A3": 14.4}, "guest_off_that_site_A": 1.38, "guest_to_neighbours_A": {"Rh": [2.54, 2.55, 2.55, 2.55], "Al": [2.61, 2.61, 2.61, 3.02, 3.02, 3.02, 3.19, 3.19, 3.2]}, "guest_Voronoi_volume_A3": 14.9, "largest_move_of_the_host_A": 0.09, "segregation_energy_eV": -1.32}}, {"form": "in place of Rh, on the plane (the roomiest site)", "such_places_per_nm2": 6.51, "r²SCAN": {"site_without_the_guest": {"neighbours": "8 Al at a mean 2.72 Å and 6 Rh at a mean 3.11 Å", "Voronoi_volume_A3": 16.2}, "guest_to_neighbours_A": {"Al": [2.79, 2.79, 2.82, 2.82, 2.82, 2.82, 2.83, 2.83], "Rh": [3.05, 3.05, 3.05, 3.05, 3.05, 3.05]}, "guest_Voronoi_volume_A3": 17.0, "largest_move_of_the_host_A": 0.11, "segregation_energy_eV": -0.71}}], "lowest_form": {"segregation_energy_eV": {"r²SCAN": -1.32, "PBEsol": -1.33, "RPBE": -1.22}, "agreement": "The methods agree on the sign. In r²SCAN, PBEsol and RPBE the boundary binds the guest. They span 0.11 eV, or 8% of the largest."}, "cohesion": {"method": "The cell is parted at a weak cut, though not the weakest, by 13 Å of vacuum, with a dipole correction, and relaxed. The change in the work of separation is the guest's energy on the faces less that in its lowest form at the boundary (Rice and Wang's measure), so a positive one strengthens it and a negative one embrittles it. This is ideal brittle parting, with no plasticity, and it matters only as far as the guest gathers there. r²SCAN relaxed 4 of the potential's forms on the faces.", "lab_check": "Too few measurements could be compared to pass or fail our changes to cohesion in conducting compounds. r²SCAN had the right sign for 0 of 2 guests that mechanical tests find to strengthen NiAl's boundaries, or for 2 of 2 with the guest left where the cut finds it. No other compound was checked.", "doubts": ["Some of these results are doubtful; see the notes after them."], "with_the_guest_in_its_lowest_form_on_or_just_under_either_face": {"form": "0.9 Å beyond the outermost plane of a face that ends in Rh, with one Rh site left empty 2.7 Å away", "r²SCAN": {"site_without_the_guest": {"neighbours": "4 Al at a mean 2.48 Å and 3 Rh at a mean 2.91 Å"}, "guest_off_that_site_A": 2.68, "guest_to_neighbours_A": {"Rh": [2.5, 2.5, 2.51], "Al": [2.82, 2.95, 2.95]}, "largest_move_of_the_host_A": 0.1, "guest_Bader_charge_e": 0.22, "change_in_work_function_eV": -0.21, "segregation_energy_eV": -3.03}, "change_in_work_of_separation_eV_per_guest": {"r²SCAN": -1.7, "PBEsol": -1.76, "RPBE": -1.61}, "at_this_coverage": {"r²SCAN": {"J_m2": -0.44, "percent_of_the_clean_work": -13.6}}, "agreement": "The methods agree on the sign. In r²SCAN, PBEsol and RPBE it lowers the work of this parting, which may not be the easiest. They span 0.15 eV, or 9% of the largest."}, "with_the_guest_left_where_that_cut_finds_it": {"form": "0.9 Å beyond the outermost plane of a face that ends in Rh, with one Rh site left empty on the other face", "r²SCAN": {"site_without_the_guest": {"neighbours": "7 Al at a mean 2.54 Å and 3 Rh at a mean 2.97 Å"}, "guest_to_neighbours_A": {"Rh": [2.54, 2.54, 2.54, 2.57], "Al": [2.91, 2.91, 2.91]}, "largest_move_of_the_host_A": 0.54, "guest_Bader_charge_e": 0.25, "change_in_work_function_eV": -0.19, "segregation_energy_eV": -2.18}, "change_in_work_of_separation_eV_per_guest": {"r²SCAN": -0.86, "PBEsol": -0.73, "RPBE": -0.76}, "at_this_coverage": {"r²SCAN": {"J_m2": -0.22, "percent_of_the_clean_work": -6.9}}, "agreement": "The methods agree on the sign. In r²SCAN, PBEsol and RPBE it lowers the work of this parting, which isn't the easiest. They span 0.13 eV, or 15% of the largest."}, "notes_on_the_results": {"doubts": ["So its faces are metastable, and the value of a guest that disturbs them is unsure by up to about 0.3 eV."]}}, "structure": {"about": "The lowest form at the boundary, relaxed in r²SCAN, in Å, from the guest outwards. The boundary is normal to z.", "cell": [[8.425, 0.0, 0.0], [4.212, 7.296, 0.0], [0.0, 0.0, 24.867]], "atoms": "Zn 0.00 0.00 0.00; Rh 0.00 0.00 2.54; Rh 0.00 -2.48 0.58; Rh -2.15 1.24 0.58; Rh 2.15 1.24 0.58; Al 0.00 2.51 -0.71; Al -2.17 -1.26 -0.71; Al 2.17 -1.25 -0.71; Al 0.00 2.44 1.77; Al -2.12 -1.22 1.77; Al 2.12 -1.22 1.77; Al -2.04 1.18 -2.15; Al 2.04 1.18 -2.15; Al 0.00 -2.36 -2.15; Al 0.00 0.00 -3.86; Rh -2.12 -1.22 -3.15; Rh 2.12 -1.22 -3.15; Rh 0.00 2.45 -3.15; Al -2.11 1.22 3.29; Al 2.11 1.22 3.29; Al 0.00 -2.44 3.29; Rh 2.12 3.64 -1.40; Rh 4.21 0.01 -1.40; Rh 0.00 2.43 4.24; Rh -2.10 -1.22 4.24; Rh 2.10 -1.22 4.24; Rh -4.21 -2.43 0.55; Rh -2.11 3.65 2.50; Rh 2.11 3.64 2.50; Rh -4.21 0.00 2.50; Al 4.21 2.43 -0.68; Al 0.00 0.00 5.08; Al 4.21 2.43 1.80; Al -4.21 -2.43 -2.23; Rh 0.00 -2.42 -4.80; Rh -2.10 1.21 -4.80; Rh 2.10 1.21 -4.80; Al 2.11 3.65 -3.94; Al 4.21 0.00 -3.94; Rh 4.21 2.43 -3.13; Al -4.21 -2.43 3.28; Al -2.11 -1.21 -5.67; Al 2.11 -1.21 -5.67; Al 0.00 2.43 -5.67; Rh -2.11 1.22 5.92; Rh 0.00 -2.43 5.92; Rh 2.11 1.22 5.92; Rh 4.21 2.43 4.25; Rh 0.00 0.00 -6.52; Al -4.21 0.00 5.05; Al -2.11 -3.65 5.05; Rh -4.21 -2.43 -4.86; Al -2.11 -1.21 6.78; Al 2.11 -1.22 6.78; Al 0.00 2.43 6.78; Rh 6.31 3.64 -1.40; Al 4.21 2.43 -5.66; Rh 0.00 0.00 7.64; Rh -4.21 -2.43 5.92; Rh 4.21 0.01 -6.53; Rh 2.12 3.65 -6.53; Al 0.00 -2.43 -7.40; Al -2.10 1.22 -7.40; Al 2.11 1.22 -7.40; Al 6.32 3.65 -3.94; Al 4.21 2.43 6.79; Rh -2.10 -1.21 -8.21; Rh 2.11 -1.21 -8.21; Rh 0.00 2.44 -8.21; Rh -2.11 -3.64 7.64; Rh 2.11 -3.64 7.64; Rh 4.21 0.00 7.64; Al 0.00 -2.43 8.52; Al -2.11 1.22 8.52; Al 2.11 1.22 8.52; Al -4.21 -2.43 -7.41; Al -6.32 -3.65 5.05; Al 0.00 0.01 -9.16; Rh 4.21 2.44 -8.21; Rh -2.11 -1.21 9.32; Rh 2.11 -1.21 9.32; Rh 0.00 2.44 9.32; Rh 6.31 3.65 -6.53; Al -4.21 -2.43 8.52; Al -2.10 -3.64 -9.17; Al 2.10 -3.64 -9.17; Al 4.21 0.01 -9.17; Rh 0.00 -2.43 -9.94; Rh -2.11 1.22 -9.94; Rh 2.11 1.22 -9.94; Al 0.00 0.01 10.29; Rh 4.21 2.44 9.32; Al -2.11 -1.21 -10.65; Al 2.11 -1.21 -10.65; Al 0.00 2.44 -10.65; Rh -4.21 -2.43 -9.94; Al -2.11 -3.64 10.28; Al 2.11 -3.64 10.28; Al 4.21 0.00 10.28; Rh 0.00 -2.43 11.06; Rh -2.11 1.22 11.06; Rh 2.11 1.22 11.06; Al 4.21 2.44 -10.65; Rh 0.00 0.01 -11.88; Al -2.11 -1.21 11.77; Al 2.11 -1.21 11.77; Al 0.00 2.44 11.77; Rh -4.21 -2.43 11.06; Rh -2.11 -3.64 -11.88; Rh 2.11 -3.64 -11.88; Rh 4.21 0.01 -11.88; Al 4.21 2.44 11.77"}, "run_times": ["relaxations with the learned potential PET-MAD, which propose the guest's sites, 3 runs (112 to 128 atoms): 66 to 74 s each on 16 vCPUs (AMD EPYC).", "r²SCAN relaxation, 11 runs (112 to 128 atoms): 104 to 419 s each on 8 vCPUs (AMD EPYC, Intel Xeon).", "r²SCAN single point, with a search for lower electronic states, in the DFT code, 3 runs (112 to 128 atoms): 32 to 40 s each on one H100.", "r²SCAN single point, with a search for lower electronic states, in the DFT code (128 atoms): 757 s on 16 vCPUs (Intel Xeon).", "PBEsol stresses of the perfect crystal, for its lattice, in the DFT code (2 atoms): 10 s on 16 vCPUs (AMD EPYC).", "PBEsol single point, with a search for lower electronic states, in the DFT code (128 atoms): 174 s on 16 vCPUs (Intel Xeon).", "PBEsol single point, with a search for lower electronic states, in the DFT code, 2 runs (112 to 128 atoms): 20 to 21 s each on one H100.", "RPBE stresses of the perfect crystal, for its lattice, in the DFT code (2 atoms): 8 s on 16 vCPUs (AMD EPYC).", "RPBE single point, with a search for lower electronic states, in the DFT code (128 atoms): 98 s on 16 vCPUs (Intel Xeon).", "RPBE single point, with a search for lower electronic states, in the DFT code (128 atoms): 17 s on one H200.", "r²SCAN single point, with a search for lower electronic states, in the DFT code, 3 runs (112 atoms): 674 to 1,063 s each on 8 vCPUs (Intel Xeon).", "PBEsol single point, with a search for lower electronic states, in the DFT code, 4 runs (112 atoms): 210 to 1,203 s each on 8 vCPUs (AMD EPYC, Intel Xeon).", "RPBE single point, with a search for lower electronic states, in the DFT code, 4 runs (112 atoms): 255 to 644 s each on 8 vCPUs (AMD EPYC, Intel Xeon).", "r²SCAN single point, with a search for lower electronic states, in the DFT code (112 atoms): 47 s on one H200.", "r²SCAN relaxation, 2 runs (112 atoms): 12 to 13 s each on one H100.", "RPBE single point, with a search for lower electronic states, in the DFT code (112 atoms): 21 s on one H100."]}